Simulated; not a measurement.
{"formula": "Ge4As2Te7", "space_group": "R-3m", "property": "shifts of the vibrations at Γ with pressure", "method": {"name": "harmonic modes at Γ, from force constants by displacements in r²SCAN+rVV10, in cells with 1% less and more volume, with the shape and atoms relaxed", "program": "The DFT code, with our own scripts for the modes and their slopes", "known_error": "In our tests on 14 insulators without moments, half of 62 measured slopes, all under 10 cm⁻¹ per GPa, were met within 0.4, and nine in ten within 1.1."}, "notes": ["A Grüneisen parameter is −d ln ν/d ln V, and a slope is that times the frequency over the bulk modulus, both at zero pressure and 0 K.", "A line whose frequency is imaginary or zero is given no shift.", "Under 50 cm⁻¹ neither a Grüneisen parameter nor a slope counts as a value, since a small error in the forces can change them much.", "In our tests, two codes' Grüneisen parameters differed by up to 0.15 for lines above 170 cm⁻¹, and mostly by up to 0.4 for those from 90 to 150, and none under 90 was compared. For a line near 90 cm⁻¹ that pressure softens fast, they were −5.9 and −4.4.", "Polar modes are taken at their transverse frequencies.", "A negative frequency is an imaginary one.", "The values leave out spin–orbit coupling.", "The remaining notes are on the crystal's structure and ground state.", "With spin–orbit coupling a gap in r²SCAN+rVV10 is usually too narrow, so it needn't be nearer the real one than the gap without."], "caution": "Some of these results are doubtful; see the notes after them.", "values": {"highest_mode_slope_cm-1_per_GPa": null, "highest_mode_gruneisen_parameter": null, "least_gruneisen_parameter_of_modes_from_50_cm-1": null, "modes": [{"frequency_cm-1": -91, "symmetry": "Eu", "allowed_in": "infrared", "gruneisen_parameter": null, "slope_cm-1_per_GPa": null, "kinetic_energy_and_motion": "Ge 42%, Te 34%, As 24%; stretches As–Te"}, {"frequency_cm-1": -12, "symmetry": "Eg", "allowed_in": "Raman", "gruneisen_parameter": null, "slope_cm-1_per_GPa": null, "kinetic_energy_and_motion": "As 48%, Ge 31%, Te 22%"}, {"frequency_cm-1": 35, "symmetry": "A1g", "allowed_in": "Raman", "gruneisen_parameter": null, "slope_cm-1_per_GPa": null, "kinetic_energy_and_motion": "Te 69%, As 18%"}, {"frequency_cm-1": 36, "symmetry": "Eu", "allowed_in": "infrared", "gruneisen_parameter": null, "slope_cm-1_per_GPa": null, "kinetic_energy_and_motion": "Te 42%, Ge 33%, As 25%"}, {"frequency_cm-1": 52, "symmetry": "A2u", "allowed_in": "infrared", "gruneisen_parameter": null, "slope_cm-1_per_GPa": null, "kinetic_energy_and_motion": "Te 74%, As 18%"}, {"frequency_cm-1": 59, "symmetry": "Eg", "allowed_in": "Raman", "gruneisen_parameter": null, "slope_cm-1_per_GPa": null, "kinetic_energy_and_motion": "Te 82%; stretches As–Te"}, {"frequency_cm-1": 59, "symmetry": "Eg", "allowed_in": "Raman", "gruneisen_parameter": null, "slope_cm-1_per_GPa": null, "kinetic_energy_and_motion": "Ge 46%, Te 45%"}, {"frequency_cm-1": 77, "symmetry": "Eu", "allowed_in": "infrared", "gruneisen_parameter": null, "slope_cm-1_per_GPa": null, "kinetic_energy_and_motion": "Ge 48%, Te 48%"}, {"frequency_cm-1": 78, "symmetry": "A2u", "allowed_in": "infrared", "gruneisen_parameter": null, "slope_cm-1_per_GPa": null, "kinetic_energy_and_motion": "Ge 53%, Te 43%"}, {"frequency_cm-1": 79, "symmetry": "A1g", "allowed_in": "Raman", "gruneisen_parameter": null, "slope_cm-1_per_GPa": null, "kinetic_energy_and_motion": "Te 74%, Ge 18%"}, {"frequency_cm-1": 93, "symmetry": "Eg", "allowed_in": "Raman", "gruneisen_parameter": null, "slope_cm-1_per_GPa": null, "kinetic_energy_and_motion": "Ge 52%, Te 46%"}, {"frequency_cm-1": 95, "symmetry": "Eu", "allowed_in": "infrared", "gruneisen_parameter": null, "slope_cm-1_per_GPa": null, "kinetic_energy_and_motion": "Te 59%, As 22%, Ge 18%; stretches As–Te"}, {"frequency_cm-1": 101, "symmetry": "A2u", "allowed_in": "infrared", "gruneisen_parameter": null, "slope_cm-1_per_GPa": null, "kinetic_energy_and_motion": "Te 69%, Ge 31%"}, {"frequency_cm-1": 110, "symmetry": "Eu", "allowed_in": "infrared", "gruneisen_parameter": null, "slope_cm-1_per_GPa": null, "kinetic_energy_and_motion": "Te 100%"}, {"frequency_cm-1": 115, "symmetry": "A1g", "allowed_in": "Raman", "gruneisen_parameter": null, "slope_cm-1_per_GPa": null, "kinetic_energy_and_motion": "Te 92%"}, {"frequency_cm-1": 117, "symmetry": "Eg", "allowed_in": "Raman", "gruneisen_parameter": null, "slope_cm-1_per_GPa": null, "kinetic_energy_and_motion": "Te 56%, Ge 37%"}, {"frequency_cm-1": 122, "symmetry": "Eg", "allowed_in": "Raman", "gruneisen_parameter": null, "slope_cm-1_per_GPa": null, "kinetic_energy_and_motion": "Te 48%, Ge 30%, As 21%; stretches As–Te"}, {"frequency_cm-1": 122, "symmetry": "Eu", "allowed_in": "infrared", "gruneisen_parameter": null, "slope_cm-1_per_GPa": null, "kinetic_energy_and_motion": "Te 51%, Ge 37%"}, {"frequency_cm-1": 123, "symmetry": "A2u", "allowed_in": "infrared", "gruneisen_parameter": null, "slope_cm-1_per_GPa": null, "kinetic_energy_and_motion": "Te 98%"}, {"frequency_cm-1": 157, "symmetry": "A1g", "allowed_in": "Raman", "gruneisen_parameter": null, "slope_cm-1_per_GPa": null, "kinetic_energy_and_motion": "Ge 68%, Te 30%"}, {"frequency_cm-1": 165, "symmetry": "A2u", "allowed_in": "infrared", "gruneisen_parameter": null, "slope_cm-1_per_GPa": null, "kinetic_energy_and_motion": "Ge 76%, Te 23%"}, {"frequency_cm-1": 169, "symmetry": "A1g", "allowed_in": "Raman", "gruneisen_parameter": null, "slope_cm-1_per_GPa": null, "kinetic_energy_and_motion": "Ge 90%"}, {"frequency_cm-1": 187, "symmetry": "A2u", "allowed_in": "infrared", "gruneisen_parameter": null, "slope_cm-1_per_GPa": null, "kinetic_energy_and_motion": "As 66%, Te 26%; stretches As–Te"}, {"frequency_cm-1": 190, "symmetry": "A1g", "allowed_in": "Raman", "gruneisen_parameter": null, "slope_cm-1_per_GPa": null, "kinetic_energy_and_motion": "As 72%, Te 25%; stretches As–Te"}], "bulk_modulus_GPa": 39, "percent_change_of_axes_for_1_percent_of_volume": {"a": 0.2, "c": 0.61}}, "structure": {"cell": {"a": 4.141, "c": 71.052}, "sites": [["Ge", "6c", 0, 0, 0.0737], ["Ge", "6c", 0, 0, 0.3088], ["As", "6c", 0, 0, 0.4569], ["Te", "3a", 0, 0, 0], ["Te", "6c", 0, 0, 0.145], ["Te", "6c", 0, 0, 0.2358], ["Te", "6c", 0, 0, 0.3822]], "relaxed_in": "r²SCAN+rVV10", "starting_structure": "a calculated one from the Materials Project"}, "ground_state": {"method": "r²SCAN+rVV10", "program": "dft", "energy_above_hull_meV_per_atom": 38, "magnetic_order": "none"}, "notes_on_the_results": {"notes": ["An imaginary frequency means that in r²SCAN+rVV10 the crystal would distort along that vibration. Moving the atoms along the vibration at 91i cm⁻¹ would lower the space group to Cm or C2, or further, depending on how its components are combined.", "No shift counts as a value, since the structure is unstable as calculated.", "Its harmonic spectrum, by frozen waves, has a mode of 86i cm⁻¹ at Γ, so the crystal may distort at 0 K, and all of this is for the undistorted structure.", "The remaining notes are on the crystal's structure and ground state.", "In r²SCAN+rVV10, a gap as narrow as this crystal's is often half the real one, or less."]}, "run_times": {"this_property": ["r²SCAN+rVV10 relaxation in a fixed cell, 7 runs (13 atoms, 169 k-points): from 10 s (1 step) to 45 s (4 steps) on 16 vCPUs (AMD EPYC), summing to 2.2 min.", "r²SCAN+rVV10 finite-difference Γ-point phonons with their ground state, 3 runs (13 atoms, 169 k-points): 2.4 to 2.9 min each on 16 vCPUs (AMD EPYC), summing to 7.8 min.", "Together these used 2.6 vCPU-hours."]}}